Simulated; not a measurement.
{"formula": "MgTi2MnIr2Ga2", "space_group": "P-4m2", "property": "electric field gradients and quadrupole couplings", "method": {"name": "r²SCAN", "program": "dft", "known_error": "These runs use the DFT code's usual PAW data, as the ground state did."}, "notes": ["The gradients are for atoms at rest. Vzz is the tensor's principal value of largest size. A coupling is the size of eQVzz/h, for the isotope's tabulated quadrupole moment Q (Stone, IAEA, INDC(NDS)-0833, 2021). A site's number counts its element's sites in the structure's order.", "Spin–orbit coupling is left out, which can move the gradients at and beside Ir. In our tests it moved some heavy elements' by next to nothing, and Bi's in Bi₂Se₃ by over half.", "The gradients are those of the magnetic state, whose order, uneven filling of the orbitals or slight distortion can give a site a gradient or an asymmetry that the structure's symmetry forbids. Where it makes a site's atoms differ, the largest is given. An NQR line leaves out the hyperfine field of that order, which would split it.", "The remaining notes are on the crystal's structure and ground state.", "r²SCAN can give a metal moments that are too large, or that the real one lacks, and can choose the wrong order."], "caution": "Some of these results are doubtful; see the notes after them.", "structure": {"cell": {"a": 4.417, "c": 6.033}, "sites": [["Mg", "1a", 0, 0, 0], ["Ti", "2g", 0, 0.5, 0.2566], ["Mn", "1c", 0.5, 0.5, 0.5], ["Ir", "1b", 0.5, 0.5, 0], ["Ir", "1d", 0, 0, 0.5], ["Ga", "2g", 0, 0.5, 0.7451]], "relaxed_in": "r²SCAN", "starting_structure": "a calculated one from the Open Quantum Materials Database"}, "values": {"sites": {"Mg": {"Vzz_1e21_V_per_m2": -0.46, "asymmetry": 0.0, "isotope": "25Mg", "quadrupole_coupling_size_MHz": 2.23, "highest_NQR_line_MHz": 0.668}, "Ti": {"Vzz_1e21_V_per_m2": 0.74, "asymmetry": 0.57, "isotope": "49Ti", "quadrupole_coupling_size_MHz": 4.4, "highest_NQR_line_MHz": 0.91}, "Mn": {"Vzz_1e21_V_per_m2": -0.23, "asymmetry": 0.0, "isotope": "55Mn", "quadrupole_coupling_size_MHz": 1.83, "highest_NQR_line_MHz": 0.55}, "Ir1": {"Vzz_1e21_V_per_m2": 3.3, "asymmetry": 0.0, "Vzz_axis": "along c", "isotope": "191Ir", "quadrupole_coupling_size_MHz": 65.2, "highest_NQR_line_MHz": 32.6}, "Ir2": {"Vzz_1e21_V_per_m2": -3.73, "asymmetry": 0.0, "Vzz_axis": "along c", "isotope": "191Ir", "quadrupole_coupling_size_MHz": 73.5, "highest_NQR_line_MHz": 36.8}, "Ga": {"Vzz_1e21_V_per_m2": 1.03, "asymmetry": 0.88, "isotope": "69Ga", "quadrupole_coupling_size_MHz": 4.26, "highest_NQR_line_MHz": 2.39}}}, "ground_state": {"method": "r²SCAN", "program": "dft", "energy_above_hull_meV_per_atom": 35, "magnetic_order": "antiferromagnetic"}, "notes_on_the_results": {"notes": ["By Löwdin's projections in the DFT code, Ir1's d orbitals hold 8.09 electrons, and dxy + dx²−y² − (dxz + dyz)/2 − dz² is +0.06, with z along the axis of Vzz; Ir2's d orbitals hold 8.06 electrons, and dxy + dx²−y² − (dxz + dyz)/2 − dz² is −0.04, with z along the axis of Vzz. These counts move charge from anions to cations, so they compare only between sites with like neighbours, and to about 0.03 electron. A positive imbalance makes Vzz more positive, but uneven p orbitals, which aren't counted, often outweigh it.", "The gradient at Ir1 and Ir2 is less sure than the known error says.", "At Mg, Ti, Mn and Ga, a coarser mesh of k-points may change the gradient by up to a quarter, or by 0.04 × 10²¹ V/m² where it is small.", "Where the asymmetry is near 1, Vzz's sign and axis say little."]}, "run_times": {"this_property": ["r²SCAN single point with electric field gradients (16 atoms, 800 k-points, spin-polarised): 99 s on 16 vCPUs (Intel Xeon).", "r²SCAN single point with electric field gradients on a coarser k-mesh as a check (16 atoms, 392 k-points, spin-polarised): 3.9 min on 4 vCPUs (Intel Xeon).", "r²SCAN single point (16 atoms, 400 k-points, spin-polarised): 31 s on 16 vCPUs (AMD EPYC).", "Together these used 50 vCPU-minutes."]}}